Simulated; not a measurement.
{"formula": "TlIn2NpBr6", "space_group": "R3", "property": "relaxed structure and formation energy", "method": {"name": "r²SCAN+U (U = 1 eV on Np)", "program": "dft", "known_error": "On 18 oxides and halides of Np and Pu in our tests, each left out of the fit of its elements' energies, it missed measured formation enthalpies by 0.04 eV per atom on average, but, partly against estimated enthalpies, it put some halides 0.05 to 0.27 too low."}, "notes": ["A learned potential took the relaxation's first steps, and DFT finished it. No distortion of lower symmetry was looked for, except any that an order of spins or orbitals brings, so the crystal may be unstable against one.", "The values with spin–orbit coupling rest on a further run, with no atom moved and the spins started along c. All the others leave it out.", "The hull is built from a list of measured and predicted phases of these elements, in the same method. Most of those were relaxed by a learned potential and then loosely by DFT, which in a few left the potential's cell as it was.", "The energies of the metals with a U, and of O₂, F₂ and Cl₂, each have a shift that is fitted to measured formation enthalpies.", "In our tests on halides, partly against estimated enthalpies, the method favoured trivalent Np too much, by up to 0.25 eV per atom, which bears on the energy above the hull.", "A label such as In1 counts that element's sites, in the structure's order.", "Our list of phases has no other structure of this formula, so none was compared.", "The moments on neptunium are the spins alone, without the orbital moment, which opposes the spin and is usually as large or larger. The real moments on neptunium, and their order, may be quite different, or they may vanish.", "Neptunium has no stable isotope, so this crystal is radioactive.", "The formation energy isn't corrected for spin–orbit coupling.", "In our tests on NpO₂ and PuO₂, the gap in r²SCAN+U was 0.9 to 1.4 eV too narrow (against the measured gaps in McCleskey et al., J. Appl. Phys. 113, 013515, 2013).", "With spin–orbit coupling a gap in r²SCAN+U is usually too narrow, so it needn't be nearer the real one than the gap without.", "r²SCAN+U can choose the wrong magnetic order, or give one to a crystal that really has none."], "caution": "Some of these results are doubtful; see the notes after them.", "structure": {"cell": {"a": 8.246, "c": 20.323}, "sites": [["Tl", "3a", 0, 0, 0], ["In", "3a", 0, 0, 0.2101], ["In", "3a", 0, 0, 0.7215], ["Np", "3a", 0, 0, 0.5129], ["Br", "9b", 0.0003, 0.7305, 0.6075], ["Br", "9b", 0.0695, 0.3411, 0.1056]], "relaxed_in": "r²SCAN+U (U = 1 eV on Np)", "before_relaxation": {"source": "a calculated one from the Alexandria database", "space_group": "R3", "cell": {"a": 8.161, "c": 21.328}, "sites": [["Tl", "3a", 0, 0, 0], ["In", "3a", 0, 0, 0.2014], ["In", "3a", 0, 0, 0.7092], ["Np", "3a", 0, 0, 0.5091], ["Br", "9b", 0.0075, 0.7286, 0.597], ["Br", "9b", 0.0612, 0.3476, 0.1036]]}}, "values": {"formation_energy_eV_per_atom": -1.26, "energy_above_hull_meV_per_atom": 52, "band_gap_eV": 2.73, "gap_is_direct": false, "least_direct_gap_eV": 2.75, "density_g_per_cm3": 4.79, "volume_Å3_per_atom": 39.89, "magnetic_order": "ferromagnetic", "kind_of_order_is_decided_in_this_method": false, "net_moment_μB_per_formula_unit": 4.0, "band_gap_with_spin_orbit_eV": 2.6, "dimensions_of_bonding": 3, "is_polar": true, "nearest_neighbours_Å": {"Np–Br": 2.89, "In–Br": 3.21, "Tl–Br": 3.27}, "neighbours": {"Tl": "6 Br (3 at 3.27 and 3 at 3.35 Å) [TlBr₆ octahedron, angles 81 to 107°]", "In1": "6 Br (3 at 3.31 and 3 at 3.34 Å)", "In2": "6 Br (3 at 3.21 and 3 at 3.45 Å)", "Np": "6 Br (3 at 2.89 and 3 at 2.94 Å) [NpBr₆ octahedron, angles 82 to 97°]", "Br1": "1 Np at 2.94 Å, 2 In at 3.21 and 3.31 Å and 1 Tl at 3.27 Å", "Br2": "1 Np at 2.89 Å, 2 In at 3.34 and 3.45 Å and 1 Tl at 3.35 Å"}, "lowest_mixture_of_other_formulas": [{"formula": "Tl2NpBr5", "space_group": "Pnma", "share_of_atoms": 0.4, "formation_energy_eV_per_atom": -1.516, "structure_is_by_analogy": true}, {"formula": "In2NpBr5", "space_group": "Pnma", "share_of_atoms": 0.4, "formation_energy_eV_per_atom": -1.382, "structure_is_from": "Alexandria"}, {"formula": "InBr", "space_group": "Cmcm", "share_of_atoms": 0.2, "formation_energy_eV_per_atom": -0.765, "structure_is_from": "the Materials Project"}], "energy_above_that_mixture_meV_per_atom": 52}, "notes_on_the_results": {"notes": ["Through its 6 Br, Tl shares a face with 1 In, edges with 3 In, and corners with 3 In and 6 Np. Through its 6 Br, In1 shares a face with 1 Tl, edges with 3 Np, and corners with 3 Tl and 6 In (In–Br–In 115 to 133°). Through its 6 Br, In2 shares a face with 1 Np, edges with 3 Tl, and corners with 6 In (In–Br–In 115 to 133°) and 3 Np. Through its 6 Br, Np shares a face with 1 In, edges with 3 In, and corners with 6 Tl and 3 In.", "The formation energy is relative to hcp Tl, tetragonal In, Np's fitted energy and solid Br₂.", "The magnetic order is undecided, since the lowest states are too close to rank with confidence. The spins lie 8.2 Å or more apart and hardly couple, so they would be paramagnetic at all but the lowest temperatures.", "The gap depends on the order: in r²SCAN+U and on the same k-points, another state, with opposed spins and no net moment, has a gap that is 0.06 eV wider.", "Occupations of the f shells' natural orbitals, out of 1 for each spin, with U = 1 eV on Np: Np, majority 1.00 × 4, 0.04 × 2, 0.01 and minority 0.03 × 3, 0.01 × 3, 0.00. These 5f orbitals are found without spin–orbit coupling, which would mix them, so the real states are combinations of them.", "The electrons with a U may settle in several states, and this is the lowest that a search found in this cell.", "The band gap is indirect, from a point near k = (0, 0, 1) to the zone-boundary point k = (0, 0.5, 1). Both edges of the gap belong to the majority spin. The least direct gap within one spin lies at the zone-boundary point k = (0, 0, 1.5). Here k is in the reciprocal axes of the conventional cell."]}, "run_times": {"relaxation_and_ground_state": ["The learned potential PET-OMat, first guess at the structure, which DFT may not use (10 atoms): 7 s on 4 vCPUs (Intel Xeon).", "r²SCAN+U single point, 7 runs (spin-polarised): from 23 s (10 atoms, 3×3×3 k-mesh, light settings) to 1.7 min (10 atoms, 3×3×3 k-mesh) on 4 vCPUs (Intel Xeon), summing to 5.0 min.", "r²SCAN+U single point, 2 runs (20 atoms, 16 k-points, spin-polarised, light settings): 24 to 35 s each on 16 vCPUs (Intel Xeon).", "r²SCAN+U search for the lowest filling of the orbitals, 2 runs (10 atoms, 9 k-points, spin-polarised, light settings): 26 to 38 s each on 4 vCPUs (Intel Xeon).", "r²SCAN+U relaxation, 4 runs (spin-polarised): from 53 s (10 atoms, 128 k-points, 2 steps) to 7.5 min (20 atoms, 64 k-points, 2 steps) on 16 vCPUs, summing to 13 min.", "r²SCAN+U single point with band energies, 2 runs (10 atoms, 128 k-points, spin-polarised): 48 s (bands at 33 k-points) and 49 s (bands at 44 k-points) on 16 vCPUs (Intel Xeon).", "r²SCAN+U single point with band energies (10 atoms, 16 k-points, bands at 14 k-points, spin-polarised): 69 s on 4 vCPUs (Intel Xeon).", "r²SCAN+U+SOC single point with band energies, 2 runs (10 atoms, 16 k-points): 28 s (bands at 14 k-points) and 6.2 min (with a search for the band edges over many further k-points) on 16 vCPUs.", "Together these used 6.4 vCPU-hours."]}}